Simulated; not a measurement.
{"formula": "CrAs", "space_group": "P6_3/mmc", "property": "relaxed structure and ground state", "method": {"name": "B3LYP", "program": "dft", "in_general": "The crystal is relaxed with density functional theory in a plane-wave PAW code, using B3LYP, a hybrid functional that was fitted to molecules, with a fifth of exact exchange, with spin. DFT starts from a learned potential's guess (PET-MAD or PET-OMat) where that lies near the starting structure, and from the starting structure too where the guess goes far. A few collinear magnetic orders are tried wherever a moment survives, and the relaxation keeps the starting symmetry unless such an order lowers it. All this is at 0 K, for perfectly ordered crystals, without zero-point energy, spin–orbit coupling, a Hubbard U or long-range dispersion forces. Here r²SCAN relaxes each crystal first and searches its magnetic orders. B3LYP then relaxes it again on a coarser k-mesh, and its energy is corrected to the usual mesh by the change that r²SCAN shows between the two. In HSE06, where we tested it, that leaves an error of about 2 meV per atom in an insulator, and up to 20 in a metal. Where both functionals give a crystal no moments and a gap of over 0.15 eV, and r²SCAN shows that the coarser mesh displaces its structure, that is corrected in the same way.", "caveats": ["In a magnetic alloy or element, B3LYP has several states of the d orbitals, and one of lower symmetry may lie below this one. In our tests in HSE06 one did in four of eight such metals, by 0.04 to 0.21 eV per atom. Opposed spins can themselves lower the symmetry and reach such a state, so the difference between the two orders may be off by as much."]}, "notes": ["In a magnetic alloy or element, B3LYP has several states of the d orbitals, and one of lower symmetry may lie below this one. In our tests in HSE06 one did in four of eight such metals, by 0.04 to 0.21 eV per atom. Opposed spins can themselves lower the symmetry and reach such a state, so the difference between the two orders may be off by as much.", "B3LYP began from r²SCAN's result, and ran on a coarser k-mesh. Its energy is corrected to the usual mesh by the change that r²SCAN shows between the two, which in a metal leaves it uncertain by 5 to 20 meV per atom."], "caution": "Some of these results are doubtful; see the notes after them.", "values": {"volume_Å3_per_atom": 17.69, "density_g_per_cm3": 5.96, "formation_energy_eV_per_atom": -0.347, "band_gap_eV": 0.0, "magnetic_order": "antiferromagnetic", "net_spin_moment_μB_per_formula_unit": 0.0, "largest_atomic_spin_moment_μB": 3.06}, "structure": {"cell": {"a": 3.809, "c": 5.63}, "sites": [["Cr", "2a", 0, 0, 0], ["As", "2c", "1/3", "2/3", 0.25]], "relaxed_in": "B3LYP", "starting_structure": "a measured one from the Crystallography Open Database", "before_relaxation": {"space_group": "Pnma", "cell": {"a": 5.741, "b": 3.486, "c": 6.222}, "sites": [["Cr", "4c", 0.01, 0.25, 0.19], ["As", "4c", 0.2, 0.25, 0.58]]}}, "measured": ["The calculation began from the structure of COD 9008929 (Wyckoff, Crystal Structures, volume 1, 1963)."], "notes_on_the_results": {"notes": ["Relaxed CrAs: space group P6_3/mmc, 4 atoms in the primitive cell, 17.69 Å³ per atom, 5.96 g/cm³", "The crystal began in space group Pnma with 8 atoms in the primitive cell, and ended within 0.03 Å of this higher symmetry.", "Neighbours: Cr has 6 As at 2.61 Å and 2 Cr at 2.82 Å [CrAs₆ octahedron, angles 86 to 94°]. As has 6 Cr at 2.61 Å.", "Formation energy: −0.347 eV per atom, from antiferromagnetic bcc Cr (space group Im-3m) and grey As (space group R-3m).", "Magnetism: undecided, since B3LYP can't rank its best parallel and opposed orders. The results here are for the one that is antiferromagnetic, with no net moment. Spins are opposed in all of the Cr–Cr pairs at 2.82 Å and in none at 3.81 Å. The spins form alternating (001) layers, 2.8 Å apart. The moments within atomic spheres, whose radii are about 0.4 of each atom's shortest bond and so grow with it, are Cr ±3.06 μB. r²SCAN searched the magnetic orders from 26 collinear starts, and its best with opposed spins was then relaxed in B3LYP, as were parallel spins. In B3LYP it lies 15.7 meV per Cr below them, give or take 40 on these k-meshes, which is too little to rank them. The order that can't be ranked against this one has a net moment. In r²SCAN itself, the best order with opposed spins lies 25 meV per Cr below parallel spins.", "r²SCAN had relaxed the crystal to 16.71 Å³ per atom.", "The first relaxation, in r²SCAN, raised the symmetry, so B3LYP was also started from the starting structure. That start ended within 20 meV per atom of the first, which is too near to rank them on these k-meshes. The first one's result is given.", "Band gap (B3LYP): none, so it is a metal. The run keeps the crystal's symmetry, so it would miss a gap that needs orbitals or charges to order."]}, "run_times": {"this_calculation": ["r²SCAN single point, 34 runs (8 atoms): from 8 s (90 k-points, spin-polarised) to 34 s (240 k-points, spin-polarised, light settings) on 4 vCPUs, summing to 8.7 min.", "r²SCAN single point, 30 runs (spin-polarised): from 6 s (16 atoms, 120 k-points, light settings) to 51 s (16 atoms, 5×5×5 k-mesh, light settings) on 16 vCPUs, summing to 8.0 min.", "r²SCAN relaxation, 12 runs (spin-polarised): from 18 s (8 atoms, 300 k-points, 5 steps) to 54 s (16 atoms, 160 k-points, 6 steps) on 16 vCPUs, summing to 5.5 min.", "B3LYP single point, 8 runs (8 atoms, 108 k-points, spin-polarised): 2.1 to 6.0 min each on 16 vCPUs, summing to 34 min.", "B3LYP relaxation, 5 runs (8 atoms, 108 k-points, spin-polarised): from 4.6 min (2 steps) to 16 min (6 steps) on 16 vCPUs, summing to 55 min.", "Together these used 28 vCPU-hours."]}}